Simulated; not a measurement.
{"subject": "Diffusion of one Ni adatom on Cu(111) under 1.5% of biaxial tension", "series": ["Adatoms on Cu(111) under 1.5% of biaxial tension, in which the adatom changes", "Ni adatoms on Cu(111), under strain, in which the biaxial strain changes"], "substrate": "The cell has Cu₆₄ and one adatom, in 10.22 × 10.22 Å at 60°, and is 21.7 Å high. It was cut from the fcc crystal (a = 3.561 Å in r²SCAN+rVV10), with close-packed rows along x, and its lowest 32 atoms are held. The clean slab was relaxed in each semilocal method, also from one random shake, which found nothing lower by over 0.02 eV. No other reconstruction was tried, whatever the real face does.", "method": {"r²SCAN+rVV10": "Plane-wave PAW in the DFT code, with a cutoff of 510 eV (the middle of a smooth one), 3 × 3 k-points centred on Γ, Gaussian smearing of 0.15 eV extrapolated to zero, and a dipole correction. Spin is collinear, with a free moment. Each site and saddle is converged to 0.03 eV/Å on DFT's own forces, and each saddle's DFT curvature along its path is negative or nearly zero, unless a doubt says otherwise. Forces had an SCF tolerance of 1e-6 eV an atom, which is looser than the default. Each energy had the default, and the program's search for lower electronic states.", "PBEsol": "Converged in the same way at its own lattice constant (+0.1%), with a cutoff of 420 eV. Its points began at r²SCAN+rVV10's, and it had no search of its own for other sites or paths.", "RPBE": "Converged in the same way at its own lattice constant (+3.2%), with a cutoff of 420 eV. Its points began at r²SCAN+rVV10's, and it had no search of its own for other sites or paths.", "search": "The learned potential PET-OMat-S v1.0.0, corrected to this case's 10 r²SCAN+rVV10 points, proposed the structures. From 6 unlike places it found 2 sites and traced 1 path between sites, and 4 exchanges with one surface atom, of which DFT followed the lowest if it came within about 0.6 eV of the hops. Every energy here is DFT's, but which sites a saddle joins, and the stability of each point in other directions, rest on that corrected potential. An exchange that DFT didn't follow can still end far below the adatom's lowest site.", "left_out": "The energies have no zero-point or thermal part, and no spin–orbit coupling. The cell is neutral, and the surface has no defects but those named."}, "known_errors": ["No measurement on a strained, capped, alloyed or partly covered metal was compared. Against 87 measured barriers on flat faces, mostly of metals, r²SCAN+rVV10's median error is 26% (0.08 eV), more often too high than too low, which misses our mark of 20%. Between cases that share an adatom or a substrate and differ by over 0.1 eV, it has the right order in 169 of 186 pairs, with a mean error of 47% of the mean difference. The measurements have errors too, and those of different laboratories sometimes differ severalfold. On the 67 that all three have, the median errors are 25% in r²SCAN+rVV10, 26% in PBEsol and 19% in RPBE.", "Against 26 measured adsorption energies of metal atoms, nearly all on metals, r²SCAN+rVV10's median error is 26% (0.53 eV; always guessing the measured median gives 15%), and it binds too strongly in 21. That misses our mark of 10%.", "A harder search from other starts, begun on another potential, was made for 24 random cases of this sort. It changed none of 31 barriers by over 0.03 eV, and 2 more had a value in only one of the searches. Rearranged structures are only met by chance, and it met one over 0.1 eV below the usual search's lowest in 1 of those cases. In one its lowest site was 1.6 eV (20%) higher.", "In 15 random cases on flat metals, two more layers with a finer k-mesh and more vacuum changed barriers by a mean of 0.01 eV (2% of their mean size) and at most 0.03 eV, and adsorption energies by a mean of 0.04 eV (1% or less of their mean size) and at most 0.14 eV. In 1 case the larger cell gave no barrier. In one more the two cells' lowest sites were unlike structures, 2.8 eV apart.", "In 11 random cases on flat metals, a wider cell changed barriers by a mean of 0.01 eV (3% of their mean size) and at most 0.07 eV, and adsorption energies by a mean of 0.04 eV (1% of their mean size) and at most 0.11 eV. In one more the two cells' lowest sites were unlike structures, 1.1 eV apart."], "meanings": "An adsorption energy is from the clean slab and the free atom, and is negative where the atom binds. A barrier for hopping is the highest saddle on the lowest route that was found from the adatom's lowest site to a copy of it, less that site's energy. A structure counts as rearranged, and not as a site, if an atom of the slab has left its place, or if the adatom lies over 2 Å below where it would touch the slab from above (by covalent radii).", "energies_eV": {"barrier for hopping, in the easiest direction": {"r²SCAN+rVV10": 0.057, "PBEsol": 0.056, "RPBE": 0.046}, "adsorption energy": {"r²SCAN+rVV10": -3.142, "PBEsol": -3.603, "RPBE": -2.556}}, "agreement_between_methods": ["The barrier for hopping spans 0.011 eV among these 3 methods, or 21% of their mean size.", "The adsorption energy spans 1.047 eV among these 3 methods, or 34% of their mean size.", "They agree on the sign of each energy that more than one of them gives."], "rates_per_second": {"about": "At 25, 100, 250 and 400 °C, for crossing one copy of that saddle from the site that its barrier counts from, by transition-state theory with no tunnelling or recrossing. Every method takes r²SCAN+rVV10's prefactors, which treat the adatom alone, on a held slab, as a quantum harmonic oscillator. The prefactors haven't been checked against measurements, and an error of 0.1 eV in a barrier changes a rate 49-fold at 25 °C and 5.6-fold at 400 °C.", "hopping, in the easiest direction": {"prefactor": "2.2e12, 2.2e12, 2.2e12, 2.2e12 (from vibrations of 2.9, 3.1 and 5.9 THz at the site, and 4.0 and 5.9 THz across the saddle)", "note": "The barrier is under 3 kT from 25 °C in r²SCAN+rVV10, PBEsol and RPBE. The motion is then no longer by separate hops, and the rate is only a scale.", "r²SCAN+rVV10": "2.4e11, 3.7e11, 6.2e11, 8.2e11", "PBEsol": "2.5e11, 3.8e11, 6.3e11, 8.4e11", "RPBE": "3.7e11, 5.3e11, 7.9e11, 9.9e11", "fastest_over_slowest": "1.5, 1.4, 1.3, 1.2"}}, "routes_in_r²SCAN+rVV10": {"barrier for hopping, in the easiest direction": "Routes of this height span the whole plane. On the corrected potential one of them has 2 moves, of 1.5 and 1.5 Å, and advances by (-2.5, 0.0) Å."}, "sites_and_saddles_in_r²SCAN+rVV10": {"lowest site": {"place": "an fcc hollow (above no atom of the second layer)", "nearest_neighbours_A": "1 Cu at 2.33, 1 Cu at 2.34, 1 Cu at 2.36", "height_over_the_clean_slab's_outermost_atom_A": 1.78, "most_displaced_atom_of_the_slab": "Cu, by 0.05 Å", "adatom's_Bader_charge_e": 0.09, "adatom's_Hirshfeld_moment_muB": 1.08, "cell's_moment_muB": 1.12, "change_in_the_work_function_eV": -0.39, "atoms_around_the_adatom_A": "Ni 0.00 0.00 0.00; Cu 1.28 -0.79 -1.79; Cu -0.04 1.50 -1.79; Cu -1.34 -0.78 -1.78; Cu 2.50 1.44 -1.75; Cu -0.04 -2.96 -1.75; Cu -2.58 1.45 -1.75; Cu 1.23 0.71 -3.80; Cu -0.04 -1.50 -3.80; Cu -1.32 0.72 -3.80"}, "saddle of the hop": {"energy_over_the_lowest_site_eV": 0.057, "place": "a bridge", "nearest_neighbours_A": "2 Cu at 2.29, 1 Cu at 2.68, 1 Cu at 2.74", "height_over_the_clean_slab's_outermost_atom_A": 1.76, "most_displaced_atom_of_the_slab": "Cu, by 0.13 Å", "adatom's_Bader_charge_e": 0.09, "adatom's_Hirshfeld_moment_muB": 1.09, "cell's_moment_muB": 1.12, "change_in_the_work_function_eV": -0.36, "adatom's_rough_share_of_the_motion_along_the_path": 0.98, "atoms_around_the_adatom_A": "Ni 0.00 0.00 0.00; Cu 0.66 -1.22 -1.83; Cu -0.72 1.19 -1.82; Cu 1.81 1.05 -1.67; Cu -1.88 -1.08 -1.67; Cu 3.17 -1.13 -1.75; Cu 0.60 3.33 -1.75; Cu -0.68 -3.35 -1.75; Cu -3.24 1.10 -1.75; Cu 0.60 0.35 -3.78"}, "other site 1": {"energy_over_the_lowest_site_eV": 0.013, "place": "an hcp hollow (above an atom of the second layer)", "nearest_neighbours_A": "2 Cu at 2.34, 1 Cu at 2.36", "height_over_the_clean_slab's_outermost_atom_A": 1.79, "most_displaced_atom_of_the_slab": "Cu, by 0.04 Å", "adatom's_Bader_charge_e": 0.09, "adatom's_Hirshfeld_moment_muB": 1.08, "cell's_moment_muB": 1.13, "change_in_the_work_function_eV": -0.39, "atoms_around_the_adatom_A": "Ni 0.00 0.00 0.00; Cu 1.28 0.78 -1.79; Cu -0.04 -1.50 -1.79; Cu -1.34 0.77 -1.78; Cu 2.51 -1.45 -1.75; Cu -0.03 2.96 -1.76; Cu -2.58 -1.45 -1.76; Cu -0.03 0.02 -3.81"}}, "clean_surface": {"work_function_eV": {"r²SCAN+rVV10": 4.88, "PBEsol": 4.89, "RPBE": 4.53}, "top_layer's_d_band_centre_from_the_Fermi_level_eV": {"r²SCAN+rVV10": {"Cu": -2.57}}}, "free_atom": {"moment_muB": {"r²SCAN+rVV10": 2.0, "PBEsol": 2.0, "RPBE": 2.0}}, "run_times": ["r²SCAN+rVV10 relaxation of a bulk metal in the DFT code (1 atoms): 8 s on 8 vCPUs (AMD EPYC).", "r²SCAN+rVV10 relaxation of a clean slab (64 atoms): 277 s on 16 vCPUs (AMD EPYC).", "search for sites and paths on the learned potential PET-OMat-S v1.0.0 (65 atoms): 111 s on 8 vCPUs (Intel Xeon).", "r²SCAN+rVV10 single points that steer the search in the DFT code, 3 runs (65 atoms): 200 to 726 s each on 16 vCPUs (AMD EPYC).", "search for sites and paths on the learned potential PET-OMat-S v1.0.0, corrected to the DFT points so far, 2 runs (65 atoms): 89 to 175 s each on 8 vCPUs (AMD EPYC).", "r²SCAN+rVV10 points that settle a minimum, and its search for lower states, in the DFT code, 2 runs (65 atoms): 577 to 951 s each on 16 vCPUs (AMD EPYC, Intel Xeon).", "r²SCAN+rVV10 points that settle a saddle, and its search for lower states, in the DFT code (65 atoms): 1,708 s on 16 vCPUs (AMD EPYC).", "r²SCAN+rVV10 single point of a clean slab, with the search for lower states, in the DFT code (64 atoms): 477 s on 16 vCPUs (Intel Xeon).", "r²SCAN+rVV10 states of a free atom in the DFT code (1 atoms): 150 s on 8 vCPUs (AMD EPYC).", "r²SCAN+rVV10 single points for the adatom's vibrations in the DFT code, 2 runs (65 atoms): 1,304 to 1,551 s each on 16 vCPUs (Intel Xeon).", "PBEsol relaxation of a bulk metal in the DFT code (1 atoms): 7 s on 8 vCPUs (AMD EPYC).", "PBEsol relaxation of a clean slab, 2 runs (64 atoms): 25 to 278 s each on 16 vCPUs (AMD EPYC).", "PBEsol single point of a clean slab, with the search for lower states, in the DFT code (64 atoms): 299 s on 16 vCPUs (AMD EPYC).", "PBEsol states of a free atom in the DFT code (1 atoms): 58 s on 8 vCPUs (AMD EPYC).", "PBEsol points that settle a minimum, and its search for lower states, in the DFT code, 2 runs (65 atoms): 357 to 373 s each on 16 vCPUs (AMD EPYC, Intel Xeon).", "PBEsol points that settle a saddle, and its search for lower states, in the DFT code (65 atoms): 297 s on 16 vCPUs (AMD EPYC).", "RPBE relaxation of a bulk metal in the DFT code (1 atoms): 6 s on 8 vCPUs (AMD EPYC).", "RPBE relaxation of a clean slab, 2 runs (64 atoms): 23 to 258 s each on 16 vCPUs (AMD EPYC).", "RPBE single point of a clean slab, with the search for lower states, in the DFT code (64 atoms): 257 s on 16 vCPUs (AMD EPYC).", "RPBE states of a free atom in the DFT code (1 atoms): 18 s on 8 vCPUs (AMD EPYC).", "RPBE points that settle a minimum, and its search for lower states, in the DFT code, 2 runs (65 atoms): 380 to 659 s each on 16 vCPUs (Intel Xeon).", "RPBE points that settle a saddle, and its search for lower states, in the DFT code (65 atoms): 420 s on 16 vCPUs (Intel Xeon)."]}